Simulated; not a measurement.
{"formula": "Y2MoAl3", "space_group": "R-3m", "property": "relaxed structure and formation energy", "method": {"name": "r²SCAN", "program": "dft", "known_error": "On alloys and other crystals with few anions or none in our tests, it missed measured formation enthalpies by 0.05 eV per atom and volumes by 1.5% on average. Its competing phases and elements may have used any of our builds. Put on one zero, their energies agreed within 0.13 meV per atom in nine of ten, but about one magnetic run in fifty ended in another state."}, "notes": ["A learned potential took the relaxation's first steps, and DFT finished it. No distortion of lower symmetry was looked for, except any that an order of spins or orbitals brings, so the crystal may be unstable against one.", "The hull is built from a list of measured and predicted phases of these elements, in the same method. Most of those were relaxed by a learned potential and then loosely by DFT, which in a few left the potential's cell as it was.", "In our tests the cohesive energies of 22 transition metals missed by 0.4 eV per atom on average, and a compound carries its elements' errors in proportion.", "The states at the Fermi level are averaged over about 0.1 eV.", "The formation energy is relative to hcp Y (ferromagnetic in r²SCAN, unlike the real metal; the moments lower that metal by about 40 meV per Y atom), bcc Mo and fcc Al.", "Our list of phases has no other structure of this formula, so none was compared.", "r²SCAN can give a metal moments that are too large, or that the real one lacks, and can choose the wrong order."], "structure": {"cell": {"a": 5.586, "c": 13.406}, "sites": [["Y", "6c", 0, 0, 0.3715], ["Mo", "3a", 0, 0, 0], ["Al", "9d", 0.5, 0, 0.5]], "relaxed_in": "r²SCAN", "before_relaxation": {"source": "a calculated one from the Alexandria database", "space_group": "R-3m", "cell": {"a": 5.598, "c": 13.399}, "sites": [["Y", "6c", 0, 0, 0.3717], ["Mo", "3a", 0, 0, 0], ["Al", "9d", 0.5, 0, 0.5]]}}, "values": {"formation_energy_eV_per_atom": -0.424, "energy_above_hull_meV_per_atom": 40, "cohesive_energy_eV_per_atom": 4.53, "band_gap_eV": 0.0, "states_at_fermi_level_per_eV_per_atom": 0.6, "unenhanced_sommerfeld_coefficient_mJ_per_K2_per_mol_of_atoms": 1.42, "density_g_per_cm3": 4.88, "volume_Å3_per_atom": 20.12, "magnetic_order": "antiferromagnetic", "kind_of_order_is_decided_in_this_method": true, "net_moment_μB_per_formula_unit": 0.0, "dimensions_of_bonding": 3, "is_polar": false, "nearest_neighbours_Å": {"Mo–Al": 2.76, "Y–Al": 3.18}, "neighbours": {"Y": "9 Al (3 at 3.18 and 6 at 3.28 Å), 3 Mo at 3.27 Å and 4 Y (3 at 3.38 and 1 at 3.45 Å)", "Mo": "6 Al at 2.76 Å and 6 Y at 3.27 Å [icosahedron]", "Al": "2 Mo at 2.76 Å, 4 Al at 2.79 Å and 6 Y (2 at 3.18 and 4 at 3.28 Å) [icosahedron]"}, "lowest_mixture_of_other_formulas": [{"formula": "YAl", "space_group": "Pbcm", "share_of_atoms": 0.444, "formation_energy_eV_per_atom": -0.479, "structure_is_by_analogy": true}, {"formula": "YAl2", "space_group": "Fd-3m", "share_of_atoms": 0.333, "formation_energy_eV_per_atom": -0.581, "structure_is_from": "the Materials Project"}, {"formula": "Mo3Al", "space_group": "Pm-3n", "share_of_atoms": 0.222, "formation_energy_eV_per_atom": -0.257, "structure_is_from": "the Materials Project"}], "energy_above_that_mixture_meV_per_atom": 40}, "run_times": {"relaxation_and_ground_state": ["The learned potential PET-MAD, first guess at the structure, which DFT may not use (6 atoms): 12 s on 4 vCPUs (Intel Xeon).", "r²SCAN single point, 8 runs: from 7 s (6 atoms, 7×7×7 k-mesh, light settings) to 24 s (12 atoms, 200 k-points, spin-polarised, light settings) on 4 vCPUs (AMD EPYC), summing to 1.8 min.", "r²SCAN single point, 3 runs (12 atoms, spin-polarised): from 10 s (160 k-points, light settings) to 16 s (200 k-points, light settings) on 16 vCPUs (AMD EPYC), summing to 36 s.", "r²SCAN relaxation (6 atoms, 7×7×7 k-mesh, spin-polarised, 4 steps): 11 s on 16 vCPUs (AMD EPYC).", "r²SCAN single point with band energies (12 atoms, 392 k-points, bands at 98 k-points, spin-polarised): 10 s on 16 vCPUs (AMD EPYC).", "Together these used 23 vCPU-minutes."]}}